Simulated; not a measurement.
{"formula": "Sr3Au2Zn3", "space_group": "Cmcm", "property": "plasma frequency and Fermi velocity", "method": {"name": "r²SCAN", "program": "The DFT code and BoltzTraP2 26.3.1", "known_error": "In our tests on 28 metals, its plasma frequencies missed the measured ones by 13% in the median and were mostly too high, most of all in the magnets Fe and FeSn, at 1.7 and 2.6 times the measured."}, "notes": ["BoltzTraP2 interpolated the bands from 1638 irreducible k-points. The sums over the Fermi surface are at 300 K, without spin–orbit coupling. The plasma frequency is Drude's, unscreened. All electrons are taken to have one mean free path λ, which isn't calculated. Correlations that make electrons heavier are left out."], "structure": {"cell": {"a": 4.462, "b": 11.554, "c": 16.575}, "sites": [["Sr", "4c", 0, 0.081, 0.25], ["Sr", "8f", 0, 0.3644, 0.0914], ["Au", "8f", 0, 0.3405, 0.6165], ["Zn", "4c", 0, 0.789, 0.25], ["Zn", "8f", 0, 0.0797, 0.0532]], "relaxed_in": "r²SCAN", "starting_structure": "a calculated one from the Alexandria database"}, "values": {"plasma_frequency_eV": 3.19, "rms_fermi_velocity_1e5_m_per_s": 4.04, "resistivity_times_mean_free_path_1e-16_ohm_m2": 22.0, "lowest_plasma_frequency_eV": 2.21, "highest_plasma_frequency_eV": 3.92, "resistivity_times_mean_free_path_along_best_axis_1e-16_ohm_m2": 14.8, "resistivity_times_mean_free_path_along_worst_axis_1e-16_ohm_m2": 39.2}, "ground_state": {"method": "r²SCAN", "program": "dft", "energy_above_hull_meV_per_atom": 22, "magnetic_order": "none"}, "notes_on_the_results": {"notes": ["The plasma frequency is 3.92 eV along a, 3.19 along c and 2.21 along b, with a root mean square of 3.19. On their own k-mesh, these sums have 0.64 states per eV and atom at the Fermi level.", "The resistivity times λ is 14.8 × 10⁻¹⁶ Ω m² along a, 23.1 along c and 39.2 along b, with a harmonic mean of 22.0."]}, "run_times": {"this_property": ["r²SCAN single point with band energies, 10 runs (16 atoms, 120 k-points): from 23 s (bands at 50 k-points) to 81 s (bands at 320 k-points) on 16 vCPUs (AMD EPYC), summing to 9.6 min.", "BoltzTraP2, band interpolation and Boltzmann transport, 5 runs (16 atoms, 10 bands): from 4 s (50 irreducible k-points) to 16 s (1,638 irreducible k-points) on 4 vCPUs (AMD EPYC), summing to 34 s.", "Together these used 2.6 vCPU-hours."]}}